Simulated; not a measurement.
{"molecule": "Rh(O2CH)", "what": "The cross section and rate for the ionisation of (formato)rhodium by electrons, with its polarisability, in the gas", "formula": "CHO2Rh", "ligands": {"O2CH": "formato"}, "about": "Each species is calculated as one molecule in vacuum, in its lowest form found. Molecules are chosen to fill series, and some have never been made.", "series": ["The ions of M(O2CH), in the gas", "The ions of RhX, in the gas", "The ions of Rh(O2CH)ₙ, in the gas"], "method": {"structure": "The lowest form found of the neutral, a triplet, from starts that the learned potential OrbMol-v2 proposed. It was relaxed in ωB97X-D3(BJ), in PySCF.", "cross_section": "The binary-encounter-Bethe (BEB) model of Kim and Rudd (Phys. Rev. A 50, 3954), a formula with no fitted constant, on the binding and kinetic energies of Hartree–Fock orbitals from PySCF 2.15.1. Those are in def2-TZVP. The level with the largest share (84%) of the orbital that ωB97X-D3(BJ)'s ion lacks is moved to ωB97M-V's vertical ionisation energy, as is any that lies above that, and the others keep Hartree–Fock's energies, which are often too deep. The rates depend strongly on those levels, so they're rougher than the peak. It's the total over all the ions that a collision gives, but leaves out excitation followed by autoionisation. Orbitals of like energies are listed together. Atoms beyond Ne have that basis uncontracted, and SBKJC core potentials, after Huo and Kim (Chem. Phys. Lett. 319, 576). Ionisation from those cores is left out.", "on_G₀W₀'s_levels": "The same sum, on ωB97X-D3(BJ)'s orbitals in that basis, with their binding energies from PySCF's G₀W₀ (density-fitted, by analytic continuation), and with no level moved. Each estimates a band of the photoelectron spectrum, without spin–orbit coupling, though beyond about 20 eV a real band often breaks up into satellites. Levels that DFT puts deeper than 40 eV only keep DFT's energies, and are marked so. A level's make-up is Löwdin's, in the free atoms' orbitals. Each spin has levels of its own, which only roughly stand for the ion's multiplets.", "dipole_and_polarisability": "ωB97M-V without its VV10 term, in PySCF, with all electrons in x2c-TZVPPall and diffuse functions. The polarisability is the electronic part alone, from the dipole in small static fields."}, "checks_against_measurements": ["On 1 measured peak cross section of a transition metal's compound, BEB on Hartree–Fock's levels is off by 0.30 Å² (2.0%), but that is too few to judge. BEB on G₀W₀'s levels is off by 9.7%.", "The rates, and the cross sections away from the peak, aren't checked.", "On 23 measured first photoelectron bands of transition metals' compounds (mostly closed shells), G₀W₀ is off by a mean of 0.25 eV (2.6%) and at most 0.7 eV, which passes the limit of 5% that was set beforehand. Their deeper levels aren't checked.", "On 16 measured polarisabilities (of hydrides, halides, three metallocenes and OsO4), ωB97M-V is off by a mean of 0.31 Å³ (3.6%), which passes the limit of 6% that was set beforehand, as do its trends. It had no case like this one, so this counts as unchecked."], "vertical_ionisation_energy_eV": {"ωB97M-V": 8.93, "PBE0-D3(BJ)": 8.73, "r²SCAN-D4": 8.57, "B2GP-PLYP-D3(BJ)": 8.9, "CCSD(T)": 8.85}, "Hartree–Fock_orbitals_[binding_eV,kinetic_eV,electrons]": [[10.5, 73.1, 2, "moved to the ionisation energy"], [10.6, 76.2, 1], [10.8, 74.7, 1], [11.1, 67.7, 1], [11.4, 66.2, 1], [11.9, 63.4, 2], [12.1, 73.3, 2], [12.2, 55.4, 1], [12.6, 69.3, 1], [13.8, 70.1, 2], [15.8, 46.4, 2], [16.8, 61.6, 1], [17.3, 61.1, 1], [18.2, 55.8, 2], [21.5, 48.4, 2], [35.0, 77.1, 2], [38.1, 68.2, 2], [61.5, 65.1, 3], [65.9, 64.8, 3], [99.3, 43.1, 1], [102.8, 42.8, 1], [308.6, 436.1, 2], [558.3, 794.4, 4]], "BEB_cross_section_Å²": {"10 eV": 0.103, "12 eV": 0.434, "15 eV": 1.58, "20 eV": 3.62, "30 eV": 6.7, "50 eV": 9.44, "70 eV": 10.3, "100 eV": 10.4, "200 eV": 8.89, "500 eV": 5.55, "1000 eV": 3.45}, "its_peak": {"eV": 88, "Å²": 10.5}, "BEB_rate_coefficient_for_Maxwellian_electrons_m³_per_s": {"kT = 2 eV": {"value": 2.7e-16, "with_the_methods'_highest_and_lowest_ionisation_energies": [2.7e-16, 3.1e-16]}, "kT = 3 eV": {"value": 2.1e-15, "with_the_methods'_highest_and_lowest_ionisation_energies": [2.1e-15, 2.3e-15]}, "kT = 5 eV": {"value": 1.3e-14, "with_the_methods'_highest_and_lowest_ionisation_energies": [1.3e-14, 1.4e-14]}, "kT = 10 eV": {"value": 6.9e-14, "with_the_methods'_highest_and_lowest_ionisation_energies": [6.9e-14, 7e-14]}}, "on_G₀W₀'s_levels": {"G₀W₀_levels_[binding_eV,kinetic_eV,electrons,make-up]": [[9.0, 75.0, 3, "76% Rh 4d, 22% O 2p"], [9.3, 73.5, 1, "96% Rh 4d"], [9.9, 73.0, 2, "74% Rh 4d, 23% O 2p"], [10.2, 74.7, 1, "95% Rh 4d"], [10.6, 69.3, 1, "72% Rh 4d"], [10.8, 64.5, 2, "87% O 2p"], [11.1, 64.2, 1, "68% O 2p, 32% Rh 4d"], [11.3, 55.7, 1, "65% O 2p"], [11.9, 66.2, 2, "48% O 2p, 40% Rh 4d"], [14.7, 46.2, 2, "58% O 2p, 36% C 2p"], [15.4, 62.8, 2, "72% O 2p"], [16.3, 59.3, 2, "57% O 2p"], [19.5, 47.0, 2, "25% C 2p, 22% O 2p"], [29.7, 78.7, 2, "68% O 2s, 28% C 2p"], [32.6, 68.8, 2, "55% O 2s, 25% C 2s"], [55.1, 65.3, 3, "100% Rh 4p", "DFT's"], [57.0, 65.2, 3, "100% Rh 4p", "DFT's"], [89.4, 43.7, 2, "100% Rh 4s", "DFT's"], [282.4, 435.5, 2, "99% C 1s", "DFT's"], [522.4, 793.8, 4, "100% O 1s", "DFT's"]], "BEB_cross_section_Å²": {"10 eV": 0.183, "12 eV": 0.979, "15 eV": 2.54, "20 eV": 5.06, "30 eV": 8.49, "50 eV": 11.4, "70 eV": 12.3, "100 eV": 12.3, "200 eV": 10.3, "500 eV": 6.35, "1000 eV": 3.93}, "its_peak": {"eV": 83, "Å²": 12.4}, "BEB_rate_coefficient_for_Maxwellian_electrons_m³_per_s": {"kT = 2 eV": 4.7e-16, "kT = 3 eV": 3.4e-15, "kT = 5 eV": 1.9e-14, "kT = 10 eV": 9e-14}, "agreement": "Its first level, at 8.97 eV, is within 1% of ωB97M-V's vertical ionisation energy. Its peak is 18% above that on Hartree–Fock's levels, and its rate at kT = 3 eV is 60% above theirs."}, "in_ωB97M-V": {"dipole_moment_D": 3.13, "mean_polarisability_Å³": 6.7}, "atoms_in_ωB97X-D3(BJ)_Å": "Rh 0.000 0.000 0.000; O -1.717 1.402 0.029; C -2.497 0.413 0.012; O -2.082 -0.776 -0.011; H -3.582 0.596 0.018", "run_times": ["ωB97X-D3(BJ) relaxations of a neutral species, with its vibrations, and its single points in four functionals and with spin–orbit coupling, and its ions at that structure, its Hartree–Fock orbitals and its dipole in small fields, in PySCF (5 atoms): 1,017 s on 4 vCPUs (AMD EPYC).", "ωB97X-D3(BJ) single points of a neutral and its cation, with the neutral's Hartree–Fock orbitals and G0W0 levels, in PySCF (5 atoms): 23 s on 4 vCPUs (AMD EPYC)."]}